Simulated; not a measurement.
{"formula": "MgCd2ZnSe4", "space_group": "I-4", "property": "Raman spectrum", "method": {"name": "harmonic modes at Γ, from force constants by displacements in r²SCAN+rVV10, and Born charges and Raman tensors by perturbation theory in r²SCAN, with Placzek's formula for a powder's areas at 532 nm and 300 K, off resonance", "program": "The DFT code, with our own scripts for the modes, their symmetries and their areas", "known_error": "In our tests on 40 insulators, half of 110 measured Raman lines were met within 1.4%, and nine in ten within 7%; the line of largest area was the one that is measured strongest in 8 of 10 crystals (whose spectra we took from memory), and no efficiency was set against a measured one."}, "notes": ["Strongest means of largest area. Widths aren't calculated, and a narrow line may stand taller.", "Stability away from Γ wasn't calculated.", "The remaining notes are on the crystal's structure and ground state.", "The gap in r²SCAN+rVV10 is typically 20 to 30% too narrow, by our tests."], "caution": "Some of these results are doubtful; see the notes after them.", "structure": {"cell": {"a": 5.946, "c": 11.843}, "sites": [["Mg", "2a", 0, 0, 0], ["Cd", "2b", 0, 0, 0.5], ["Cd", "2c", 0, 0.5, 0.25], ["Zn", "2d", 0, 0.5, 0.75], ["Se", "8g", 0.2299, 0.2579, 0.8716]], "relaxed_in": "r²SCAN+rVV10", "starting_structure": "a calculated one from the Open Quantum Materials Database"}, "values": {"lines_allowed_by_symmetry": 15, "strongest_line_cm-1": 70, "strongest_line_percent_of_area": 38, "strongest_line_efficiency_1e-9_per_cm_per_sr": 170, "total_efficiency_1e-9_per_cm_per_sr": 450, "lines": [{"frequency_cm-1": 50, "symmetry": "E", "area_percent_of_strongest": null, "kinetic_energy_and_motion": "Cd 60%, Se 32%"}, {"frequency_cm-1": 61, "symmetry": "B", "area_percent_of_strongest": 35, "kinetic_energy_and_motion": "Cd 52%, Se 25%, Zn 23%"}, {"frequency_cm-1": 70, "symmetry": "B", "area_percent_of_strongest": 100, "kinetic_energy_and_motion": "Cd 45%, Se 40%"}, {"frequency_cm-1": 84, "symmetry": "E", "area_percent_of_strongest": 56, "kinetic_energy_and_motion": "Se 47%, Zn 25%, Cd 19%"}, {"frequency_cm-1": 158, "symmetry": "E", "area_percent_of_strongest": 10, "kinetic_energy_and_motion": "Cd 52%, Se 31%"}, {"frequency_cm-1": 167, "symmetry": "A", "area_percent_of_strongest": 9, "kinetic_energy_and_motion": "Se 100%"}, {"frequency_cm-1": 170, "symmetry": "A", "area_percent_of_strongest": 17, "kinetic_energy_and_motion": "Se 100%"}, {"frequency_cm-1": 172, "symmetry": "B", "area_percent_of_strongest": 2, "kinetic_energy_and_motion": "Se 43%, Cd 35%, Zn 21%"}, {"frequency_cm-1": 181, "symmetry": "E", "area_percent_of_strongest": 1, "kinetic_energy_and_motion": "Se 65%, Cd 30%"}, {"frequency_cm-1": 183, "symmetry": "B", "area_percent_of_strongest": 2, "kinetic_energy_and_motion": "Se 66%, Cd 31%"}, {"frequency_cm-1": 184, "symmetry": "A", "area_percent_of_strongest": 18, "kinetic_energy_and_motion": "Se 100%"}, {"frequency_cm-1": 200, "symmetry": "E", "area_percent_of_strongest": 4, "kinetic_energy_and_motion": "Se 56%, Zn 41%; stretches Zn–Se"}, {"frequency_cm-1": 210, "symmetry": "B", "area_percent_of_strongest": 5, "kinetic_energy_and_motion": "Se 59%, Zn 40%; stretches Zn–Se"}, {"frequency_cm-1": 283, "symmetry": "E", "area_percent_of_strongest": 1, "kinetic_energy_and_motion": "Mg 81%, Se 19%; stretches Mg–Se"}, {"frequency_cm-1": 296, "symmetry": "B", "area_percent_of_strongest": "<1", "kinetic_energy_and_motion": "Mg 81%, Se 18%; stretches Mg–Se"}], "optical_modes_by_where_symmetry_allows_them": {"Raman": "3A", "Raman and infrared": "6B + 6E"}, "mean_electronic_permittivity": 5.77}, "ground_state": {"method": "r²SCAN+rVV10", "program": "dft", "energy_above_hull_meV_per_atom": 12, "magnetic_order": "none"}, "notes_on_the_results": {"notes": ["Its lines under 50 cm⁻¹ aren't counted among the strongest, in the shares or in the efficiencies. They lie close to the laser's own line, and their areas go nearly as the inverse square of an unsure frequency. As calculated, and in percent of the strongest line above 50 cm⁻¹, the area is 10 at 50 cm⁻¹.", "With a least direct gap of only 1.72 eV in r²SCAN+rVV10, the Raman strengths are rough, and in our test a gap of 1.2 eV gave ZnO the wrong strongest line. They grow fast as a gap narrows, so any error in the gap shows in them, and a laser of 2.33 eV that is near the real gap, or above it, gives other strengths, by resonance.", "Polar modes are given at their transverse frequencies, with only the Raman area that is scattered within about 15 cm⁻¹ of those. Their longitudinal and oblique waves scatter at other frequencies, up to 314 cm⁻¹, and are left out of the lines, the total and the shares."]}, "run_times": {"this_property": ["r²SCAN+rVV10 finite-difference Γ-point phonons with their ground state (8 atoms, 75 k-points): 4.6 min on 4 vCPUs (Intel Xeon Platinum 8488C).", "r²SCAN DFPT permittivity and Born charges with their ground state (8 atoms, 75 k-points, 75-point k-mesh for the density and further k-points of its own for the field's response): 2.8 min on 4 vCPUs (Intel Xeon Platinum 8375C).", "r²SCAN DFPT Raman tensors and χ⁽²⁾ with their ground state (8 atoms, 4×4×4 k-mesh, 9×9×9 k-mesh for the density and further k-points of its own for the field's response): 3.9 min on 16 vCPUs (AMD EPYC).", "Together these used 92 vCPU-minutes."]}}